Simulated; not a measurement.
{"formula": "Bi2OsO6", "space_group": "P-1", "property": "band gap", "method": {"name": "HSE06, without phonons or spin–orbit coupling", "program": "dft", "known_error": "In our tests HSE06 left no gap in two magnets that are measured to have one of about 1 eV or more."}, "notes": ["The calculation keeps the crystal's symmetry, so it could miss a gap that needs orbitals or charges to order, or atoms to pair.", "Spin–orbit coupling, which is left out, can open a gap in a partly filled 4d or 5d shell.", "An atomic sphere holds only a third to three quarters of a 4d or 5d ion's spin.", "The remaining notes are on the crystal's structure and ground state.", "Without a U, r²SCAN can turn an insulating oxide or halide with moments into a metal.", "The magnetic orders were compared without spin–orbit coupling, which is strong on Os, and can change which is lowest.", "r²SCAN can give a metal moments that are too large, or that the real one lacks, and can choose the wrong order."], "structure": {"cell": {"a": 5.294, "b": 5.311, "c": 8.758, "alpha": 89.93, "beta": 72.42, "gamma": 89.8}, "sites": [["Bi", "2i", 0.1688, 0.4814, 0.6567], ["Bi", "2i", 0.3251, 0.9814, 0.3432], ["Os", "1a", 0, 0, 0], ["Os", "1e", 0.5, 0.5, 0], ["O", "2i", 0.0003, 0.25, 0.4994], ["O", "2i", 0.0859, 0.0616, 0.7761], ["O", "2i", 0.2389, 0.252, 0.0183], ["O", "2i", 0.2731, 0.7521, 0.9578], ["O", "2i", 0.3629, 0.5617, 0.2238], ["O", "2i", 0.4987, 0.25, 0.5026]], "relaxed_in": "r²SCAN", "starting_structure": "a calculated one from the Alexandria database"}, "values": {"band_gap_eV": 0.0, "sizes_of_the_largest_moments_within_atomic_spheres_μB": {"Os": 0.64, "O": 0.17}}, "ground_state": {"method": "r²SCAN", "program": "dft", "energy_above_hull_meV_per_atom": 0, "band_gap_eV": 0.0, "band_gap_with_spin_orbit_eV": 0.0, "magnetic_order": "antiferromagnetic"}, "notes_on_the_results": {"notes": ["The remaining notes are on the crystal's structure and ground state.", "The crystal's structure is within 0.1 Å of space group C2/c.", "The crystal's relaxation began in space group Cmce with 18 atoms in the primitive cell, and didn't keep that symmetry."]}, "run_times": {"this_property": ["HSE06 single point with band energies, 2 runs (72 atoms, 6 k-points, bands at 3 k-points, spin-polarised): 4.4 to 6.7 min each on 32 vCPUs.", "PBEsol+U single point, 7 runs (72 atoms, 4 k-points, spin-polarised): 28 s to 3.9 min each on 4 vCPUs, summing to 11 min.", "PBEsol+U search for the lowest filling of the orbitals (72 atoms, 4 k-points, spin-polarised, light settings): 14 min on 16 vCPUs (AMD EPYC).", "Together these used 11 vCPU-hours."]}}